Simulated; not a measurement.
{"formula": "Ga13Al3", "space_group": "P1", "property": "plasma frequency and Fermi velocity", "method": {"name": "r²SCAN", "program": "The DFT code and BoltzTraP2 26.3.1", "known_error": "In our tests on 28 metals, its plasma frequencies missed the measured ones by 13% in the median and were mostly too high, most of all in the magnets Fe and FeSn, at 1.7 and 2.6 times the measured."}, "notes": ["BoltzTraP2 interpolated the bands from 8570 irreducible k-points. The sums over the Fermi surface are at 300 K, without spin–orbit coupling. The plasma frequency is Drude's, unscreened. All electrons are taken to have one mean free path λ, which isn't calculated. Correlations that make electrons heavier are left out."], "caution": "Some of these results are doubtful; see the notes after them.", "structure": {"cell": {"a": 5.479, "b": 5.385, "c": 10.006, "alpha": 90.96, "beta": 96.39, "gamma": 104.16}, "sites": [["Ga", "1a", 0, 0, 0], ["Ga", "1a", 0.0001, 0.2475, 0.7541], ["Ga", "1a", 0.0619, 0.6958, 0.5116], ["Ga", "1a", 0.0654, 0.9545, 0.267], ["Ga", "1a", 0.1805, 0.2181, 0.507], ["Ga", "1a", 0.3778, 0.4755, 1.0101], ["Ga", "1a", 0.3837, 0.7487, 0.7553], ["Ga", "1a", 0.4995, 0.0017, 0.9977], ["Ga", "1a", 0.5651, 0.9421, 0.2691], ["Ga", "1a", 0.6784, 0.1904, 0.5138], ["Ga", "1a", 0.6888, 0.4695, 0.2644], ["Ga", "1a", 0.8771, 0.4717, 1.0116], ["Ga", "1a", 0.8837, 0.7238, 0.7606], ["Al", "1a", 0.1928, 0.4868, 0.2654], ["Al", "1a", 0.5034, 0.2773, 0.7564], ["Al", "1a", 0.5586, 0.6657, 0.5124]], "relaxed_in": "r²SCAN", "starting_structure": "a calculated one from the Alexandria database"}, "values": {"plasma_frequency_eV": 7.78, "rms_fermi_velocity_1e5_m_per_s": 10.9, "resistivity_times_mean_free_path_1e-16_ohm_m2": 9.51, "lowest_plasma_frequency_eV": 7.45, "highest_plasma_frequency_eV": 8.16, "resistivity_times_mean_free_path_along_best_axis_1e-16_ohm_m2": 8.9, "resistivity_times_mean_free_path_along_worst_axis_1e-16_ohm_m2": 10.1}, "ground_state": {"method": "r²SCAN", "program": "dft", "energy_above_hull_meV_per_atom": 94, "magnetic_order": "none"}, "notes_on_the_results": {"notes": ["The plasma frequency is 8.16 eV at 16° from b, 7.71 at 21° from the normal to the bc plane and 7.45 at 18° from c, with a root mean square of 7.78. On their own k-mesh, these sums have 0.35 states per eV and atom at the Fermi level.", "The resistivity times λ is 8.90 × 10⁻¹⁶ Ω m² at 10° from b, 9.61 at 13° from the normal to the bc plane and 10.1 at 11° from c, with a harmonic mean of 9.51.", "These figures aren't quite converged: between the two densest k-meshes that were used, the lowest, the middle and the highest plasma frequency differ by 0.46, 0.30 and 0.26 eV, and their root mean square by 4%.", "The remaining notes are on the crystal's structure and ground state.", "The crystal's relaxation moved far from the starting structure."]}, "run_times": {"this_property": ["r²SCAN single point with band energies, 15 runs (16 atoms, 168 k-points): from 36 s (bands at 141 k-points) to 2.3 min (bands at 1,429 k-points) on 16 vCPUs (AMD EPYC), summing to 23 min.", "BoltzTraP2, band interpolation and Boltzmann transport, 4 runs (16 atoms): from 18 s (12 bands, 141 irreducible k-points) to 85 s (13 bands, 2,884 irreducible k-points) on 4 vCPUs (AMD EPYC), summing to 2.7 min.", "BoltzTraP2, band interpolation and Boltzmann transport (16 atoms, 13 bands, 8,570 irreducible k-points): 2.8 min on 32 vCPUs (AMD EPYC).", "Together these used 7.8 vCPU-hours."]}}